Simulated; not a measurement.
{"subject": "A step of wet etching: the Si–O bond of SiF₃–OSiH₃, attacked in water by H₃O⁺ (hydrolysis), with 3 further water molecules", "context": "The cluster is a free molecule that stands for one site of SiO₂, with no lattice to hold it. The etchant is met in acid baths. Clusters and etchants are crossed systematically, so this needn't be a workable etch, and one step's rate isn't a film's etch rate.", "cluster_smiles": "F[Si:1](F)(F)[O:2][SiH3]", "etchant_smiles": "[OH3+:3]", "numbered_atoms": "1 is the centre, 2 leaves it, and 3 or an atom like it attacks. Protons on N, O, S and halogens are free to move, so the names are of the starting forms.", "total_charge": 1, "method": {"search": "A learned potential (OrbMol-v2), with a correction for the solvent that we fitted to DFT, searched at random for the complexes, intermediates and saddles, with protons passing directly or by way of the other molecules. It kept only paths on which the named etchant breaks the named bond, though a water may bind the centre too, and which leave the cluster's other bonds whole. So an attack by another of the molecules, on another bond or on a capping group may be faster. Most of that search ran on a quicker network that we taught to copy the potential, which then refined the lowest. All structures are closed shells, so no path by way of radicals, or of the solid's own electrons and holes, was searched.", "structures_and_vibrations": "B3LYP-D4 in PySCF, in a C-PCM continuum of water with SMD's radii (but at least 2 Å for metals), then converged the lowest candidates, followed each saddle downhill to both its ends by relaxations in short steps, and gave the vibrations, by differences of its forces. Its basis is def2-SVP on H to F, and def2-TZVP on heavier atoms without the main groups' f functions, with diffuse functions on N, chalcogens and halogens. Every structure, vibration and energy here is from DFT or beyond. ", "energies": "Final energies are single points by PySCF, in the def2-TZVPD basis with density fitting, in SMD's continuum of water at 25 °C, with SMD18's radii for Br and I and at least 2 Å for each metal. Elements past Kr have def2's scalar-relativistic core potentials, and there is no other relativity, no spin–orbit coupling and no counterpoise correction. The second continuum is C-PCM, with 1.2 times the van der Waals radii (1.32 Å for H, and at least 2.4 Å for metals) and no surface tensions. The values in a vacuum are on the same structures. There most ions with two or more negative charges don't bind their last electrons, which only the basis holds in. CCSD(T) is a composite estimate of its basis limit in a vacuum, with ωB97M-V's solvation energy added: Hartree–Fock in quadruple zeta, MP2's correlation extrapolated from triple and quadruple zeta (both by PySCF), and Psi4's DLPNO-CCSD(T) less its local MP2 in triple zeta, with its normal cut-offs, but for a tight one on pairs and looser ones on triples. The bases are jun-cc-pV(n+d)Z for H, B to F and Al to Cl, cc-pwCVnZ for the d block, and aug-cc-pwCVnZ less its highest diffuse shell for the heavier p block, with core potentials from Cu on. The d block's outer cores and the heavier p block's d shells are correlated, and other cores are frozen. On 14 small reactions of ours, the local approximation was 0.014 eV (0.6% of their mean size) from canonical CCSD(T) on average, and at most 0.04 eV (3%), and bound every complex a little too weakly.", "charges_and_bond_orders": "Charges, Wiberg's bond orders (both in intrinsic atomic orbitals) and frontier levels are ωB97M-V's in SMD. Atoms are numbered by their lines in that point's own structure, and angles are in degrees.", "free_energies": "A free energy adds to each method's energy the zero-point and thermal terms of a rigid rotor and harmonic oscillator, with Grimme's free-rotor entropy for soft modes, at 1 mol/L. Each state is the lowest arrangement that was found for it, with no symmetry number or entropy of conformers, so values are for one bond. Changes of conformer and of hydrogen bonds, the moves of protons away from an intermediate's centre or within the reactants' and products' complexes, and a metal's uptake of water are all taken to be fast.", "barriers_and_rates": "The barrier is the largest rise in free energy along the path, from the separate reactants, their complex, or any intermediate that is reached before that rise's top. B3LYP-D4, with estimated thermal terms, judges which minima off the path are so reached. But where such a minimum seemed deep enough to raise the barrier, and its way in lay within about 30 kJ/mol of that top, ωB97M-V at 25 °C settles it for all methods. Every method's barrier is along the path that is lowest by ωB97M-V, which needn't be its own lowest. Rates are Eyring's, with no tunnelling or recrossing. The continuum is that of pure water at 25 °C at every temperature, which is a rough stand-in for a hot or concentrated bath, and its own entropy is counted in the energy. Bringing molecules together costs a gas's entropy here, so a barrier from the separate reactants probably grows too fast with temperature, by roughly 15 kJ/mol in 100 K, and these rates give no reliable activation energy."}, "known_errors": "These calculations missed their check against measurements, in every method. On 31 measured rates of molecules in water, ωB97M-V's barriers are 13 kJ/mol (17%) off on average, which is over a hundredfold in rate. It orders 49 of 53 clearly different pairs of molecules' rates rightly, but its differences are about as far off as the measured ones are large. Against 19 etch rates of Si, Ge and their compounds, each taken as one site's barrier, it's 27 kJ/mol (30%) off, and orders only 16 of 21 clear pairs rightly, so it doesn't predict selectivities. Its 22 activation energies are 30 kJ/mol (51%) too low on average. No molecule tested an oxidation, fluoride's attack on Si, or any bond of Si or Ge but Si–O, and nothing tested HfO₂, ZrO₂, a low-k film or any III–V compound but AlN. For Si–O bonds, ωB97M-V's barriers are 13 kJ/mol (19%) too high on average for four methylsiloxanes with H₃O⁺ and OH⁻, but 30 (30%) too low against six etch rates of silica. H₃O⁺ has to stay beside the bond, and one of its own few waters attacks, so its barrier is probably higher than in a bath. Water's own path also runs in such a bath, so a barrier above water's doesn't mean that this etchant slows the step. In our own tests, three new searches in place of the one, with an earlier and less thorough way of following them up, moved 102 barriers by 4 kJ/mol (6%) on average, 13 of them by over 10, and by at most 26. Converging and vibrating the structures again in a triple-zeta basis on every atom moved 21 smaller cases' barriers by 1.2 kJ/mol (1.4%) on average, and by at most 4. The forces leave out the grid's response. Adding it, on a finer grid, moved 34 structures' free energies by 0.3 kJ/mol on average (0.4% of a typical barrier), and by at most 3.", "separate_reactants": {"about": "The zero of every level is the cluster alone at 1 mol/L, and the etchant together with its waters at 1 mol/L, each in the continuum.", "cluster": {"centre": "Si2", "centre's_charge": 2.16, "centre's_neighbours": [{"atoms": "Si2–O5", "group": "O(Si), which leaves", "length_ang": 1.569, "bond_order": 0.81, "charge": -1.02, "hydrogen_bonds_accepted": 0}, {"atoms": "Si2–F1", "group": "F", "length_ang": 1.585, "bond_order": 0.66, "charge": -0.57, "hydrogen_bonds_accepted": 0, "angle_from_the_leaving_atom": 112}, {"atoms": "Si2–F3", "group": "F", "length_ang": 1.586, "bond_order": 0.66, "charge": -0.57, "hydrogen_bonds_accepted": 0, "angle_from_the_leaving_atom": 112}, {"atoms": "Si2–F4", "group": "F", "length_ang": 1.586, "bond_order": 0.66, "charge": -0.57, "hydrogen_bonds_accepted": 0, "angle_from_the_leaving_atom": 112}], "highest_filled_eV": -11.712, "lowest_empty_eV": 0.612}, "etchant_with_its_waters": {"molecules": "H₃O⁺ + 3 H₂O", "highest_filled_eV": -12.24, "imaginary_modes_counted_as_real_per_cm": ["30i"]}}, "mechanism": "associative: the centre takes a new group, and the bond breaks afterwards", "lowest_path_found": [{"point": "the reactants' complex", "molecules": "Si₂H₃OF₃ + H₃O⁺ + 3 H₂O", "energy_without_thermal_terms_by_ωB97M-V_kJ_per_mol": -22.3, "centre": "Si2", "centre's_charge": 2.13, "centre's_neighbours": [{"atoms": "Si2–O5", "group": "O(Si), which leaves", "length_ang": 1.573, "bond_order": 0.8, "charge": -1.02, "hydrogen_bonds_accepted": 0}, {"atoms": "Si2–F1", "group": "F", "length_ang": 1.586, "bond_order": 0.66, "charge": -0.57, "hydrogen_bonds_accepted": 0, "angle_from_the_leaving_atom": 114}, {"atoms": "Si2–F3", "group": "F", "length_ang": 1.584, "bond_order": 0.66, "charge": -0.56, "hydrogen_bonds_accepted": 0, "angle_from_the_leaving_atom": 115}, {"atoms": "Si2–F4", "group": "F", "length_ang": 1.593, "bond_order": 0.65, "charge": -0.57, "hydrogen_bonds_accepted": 0, "angle_from_the_leaving_atom": 109}], "imaginary_modes_counted_as_real_per_cm": ["43i"]}, {"point": "saddle 1", "what": "Between the two ends of its descents, Si2–O7 forms and H15 moves from O9 to O8.", "unstable_mode_per_cm": "145i", "that_mode_mostly_changes": ["Si2–O7", "O8–H15"], "free_energy_at_25_C_kJ_per_mol": {"ωB97M-V": 56.7, "PBE0-D3(BJ)": 57.1, "r²SCAN-D4": 51.7, "LC-ωPBE-D3(BJ)": 58.3, "CCSD(T)": 67.0, "ωB97M-V in C-PCM": 68.8}, "energy_without_thermal_terms_by_ωB97M-V_kJ_per_mol": -12.9, "centre": "Si2", "centre's_charge": 2.07, "centre's_neighbours": [{"atoms": "Si2–O5", "group": "O(Si), which leaves", "length_ang": 1.599, "bond_order": 0.75, "charge": -1.02, "hydrogen_bonds_accepted": 0}, {"atoms": "Si2–F1", "group": "F", "length_ang": 1.602, "bond_order": 0.64, "charge": -0.58, "hydrogen_bonds_accepted": 0, "angle_from_the_leaving_atom": 120}, {"atoms": "Si2–F3", "group": "F", "length_ang": 1.631, "bond_order": 0.6, "charge": -0.6, "hydrogen_bonds_accepted": 0, "angle_from_the_leaving_atom": 101}, {"atoms": "Si2–F4", "group": "F", "length_ang": 1.602, "bond_order": 0.64, "charge": -0.58, "hydrogen_bonds_accepted": 0, "angle_from_the_leaving_atom": 119}, {"atoms": "Si2–O7", "group": "OH₂", "length_ang": 2.172, "bond_order": 0.25, "charge": -0.68, "hydrogen_bonds_accepted": 1, "angle_from_the_leaving_atom": 82}], "other_changing_bonds": [{"atoms": "O8–H15", "length_ang": 1.31, "bond_order": 0.33}, {"atoms": "O9–H15", "length_ang": 1.127, "bond_order": 0.5}]}, {"point": "intermediate 1", "what": "an adduct", "molecules": "Si₂H₅O₂F₃ + H₃O⁺ + 2 H₂O", "free_energy_at_25_C_kJ_per_mol": {"ωB97M-V": 49.6, "PBE0-D3(BJ)": 52.4, "LC-ωPBE-D3(BJ)": 51.4, "CCSD(T)": 58.5, "ωB97M-V in C-PCM": 69.4}, "energy_without_thermal_terms_by_ωB97M-V_kJ_per_mol": -25.3, "centre": "Si2", "centre's_charge": 2.04, "centre's_neighbours": [{"atoms": "Si2–O5", "group": "O(Si), which leaves", "length_ang": 1.63, "bond_order": 0.71, "charge": -1.03, "hydrogen_bonds_accepted": 0}, {"atoms": "Si2–F1", "group": "F", "length_ang": 1.621, "bond_order": 0.61, "charge": -0.59, "hydrogen_bonds_accepted": 0, "angle_from_the_leaving_atom": 119}, {"atoms": "Si2–F3", "group": "F", "length_ang": 1.62, "bond_order": 0.61, "charge": -0.59, "hydrogen_bonds_accepted": 0, "angle_from_the_leaving_atom": 119}, {"atoms": "Si2–F4", "group": "F", "length_ang": 1.665, "bond_order": 0.56, "charge": -0.62, "hydrogen_bonds_accepted": 0, "angle_from_the_leaving_atom": 97}, {"atoms": "Si2–O8", "group": "OH₂", "length_ang": 1.898, "bond_order": 0.4, "charge": -0.69, "hydrogen_bonds_accepted": 0, "angle_from_the_leaving_atom": 89}]}, {"point": "saddle 2", "what": "Between the two ends of its descents, H20 moves from O9 to O10.", "unstable_mode_per_cm": "499i", "that_mode_mostly_changes": ["O9–H20", "O10–H20"], "free_energy_at_25_C_kJ_per_mol": {"ωB97M-V": 67.0, "PBE0-D3(BJ)": 64.2, "r²SCAN-D4": 57.3, "LC-ωPBE-D3(BJ)": 64.8, "CCSD(T)": 80.5, "ωB97M-V in C-PCM": 93.6}, "energy_without_thermal_terms_by_ωB97M-V_kJ_per_mol": -4.8, "centre": "Si2", "centre's_charge": 2.03, "centre's_neighbours": [{"atoms": "Si2–O5", "group": "O(Si), which leaves", "length_ang": 1.633, "bond_order": 0.7, "charge": -1.03, "hydrogen_bonds_accepted": 0}, {"atoms": "Si2–F1", "group": "F", "length_ang": 1.626, "bond_order": 0.61, "charge": -0.59, "hydrogen_bonds_accepted": 0, "angle_from_the_leaving_atom": 121}, {"atoms": "Si2–F3", "group": "F", "length_ang": 1.673, "bond_order": 0.55, "charge": -0.62, "hydrogen_bonds_accepted": 0, "angle_from_the_leaving_atom": 95}, {"atoms": "Si2–F4", "group": "F", "length_ang": 1.626, "bond_order": 0.61, "charge": -0.59, "hydrogen_bonds_accepted": 0, "angle_from_the_leaving_atom": 122}, {"atoms": "Si2–O9", "group": "OH", "length_ang": 1.861, "bond_order": 0.43, "charge": -0.74, "hydrogen_bonds_accepted": 2, "angle_from_the_leaving_atom": 86}], "other_changing_bonds": [{"atoms": "O9–H20", "length_ang": 1.244, "bond_order": 0.39}, {"atoms": "O10–H20", "length_ang": 1.179, "bond_order": 0.45}]}, {"point": "intermediate 2", "what": "an adduct", "molecules": "Si₂H₄O₂F₃⁻ + 2 H₃O⁺ + H₂O", "free_energy_at_25_C_kJ_per_mol": {"ωB97M-V": 59.3, "PBE0-D3(BJ)": 59.4, "r²SCAN-D4": 51.8, "LC-ωPBE-D3(BJ)": 59.0, "CCSD(T)": 71.4, "ωB97M-V in C-PCM": 81.6}, "energy_without_thermal_terms_by_ωB97M-V_kJ_per_mol": -20.8, "centre": "Si2", "centre's_charge": 2.02, "centre's_neighbours": [{"atoms": "Si2–O5", "group": "O(Si), which leaves", "length_ang": 1.685, "bond_order": 0.63, "charge": -0.98, "hydrogen_bonds_accepted": 1}, {"atoms": "Si2–F1", "group": "F", "length_ang": 1.7, "bond_order": 0.51, "charge": -0.63, "hydrogen_bonds_accepted": 0, "angle_from_the_leaving_atom": 91}, {"atoms": "Si2–F3", "group": "F", "length_ang": 1.678, "bond_order": 0.52, "charge": -0.64, "hydrogen_bonds_accepted": 0, "angle_from_the_leaving_atom": 90}, {"atoms": "Si2–F4", "group": "F", "length_ang": 1.632, "bond_order": 0.61, "charge": -0.59, "hydrogen_bonds_accepted": 0, "angle_from_the_leaving_atom": 119}, {"atoms": "Si2–O10", "group": "OH", "length_ang": 1.687, "bond_order": 0.65, "charge": -0.83, "hydrogen_bonds_accepted": 1, "angle_from_the_leaving_atom": 120}]}, {"point": "saddle 3", "what": "Between the two ends of its descents, H22 moves from O8 to O5.", "unstable_mode_per_cm": "212i", "that_mode_mostly_changes": ["O8–H22", "O5–H22"], "free_energy_at_25_C_kJ_per_mol": {"ωB97M-V": 60.9, "PBE0-D3(BJ)": 58.5, "r²SCAN-D4": 52.2, "LC-ωPBE-D3(BJ)": 58.6, "CCSD(T)": 72.3, "ωB97M-V in C-PCM": 74.9}, "energy_without_thermal_terms_by_ωB97M-V_kJ_per_mol": -9.5, "centre": "Si2", "centre's_charge": 2.04, "centre's_neighbours": [{"atoms": "Si2–O5", "group": "OH(Si), which leaves", "length_ang": 1.817, "bond_order": 0.46, "charge": -0.89, "hydrogen_bonds_accepted": 0}, {"atoms": "Si2–F1", "group": "F", "length_ang": 1.667, "bond_order": 0.56, "charge": -0.62, "hydrogen_bonds_accepted": 0, "angle_from_the_leaving_atom": 179}, {"atoms": "Si2–F3", "group": "F", "length_ang": 1.63, "bond_order": 0.59, "charge": -0.58, "hydrogen_bonds_accepted": 0, "angle_from_the_leaving_atom": 87}, {"atoms": "Si2–F4", "group": "F", "length_ang": 1.623, "bond_order": 0.61, "charge": -0.59, "hydrogen_bonds_accepted": 0, "angle_from_the_leaving_atom": 88}, {"atoms": "Si2–O10", "group": "OH", "length_ang": 1.668, "bond_order": 0.68, "charge": -0.84, "hydrogen_bonds_accepted": 1, "angle_from_the_leaving_atom": 88}], "other_changing_bonds": [{"atoms": "O5–H22", "length_ang": 1.144, "bond_order": 0.47}, {"atoms": "O8–H22", "length_ang": 1.282, "bond_order": 0.35}]}, {"point": "intermediate 3", "what": "an adduct", "molecules": "Si₂H₅O₂F₃ + H₃O⁺ + 2 H₂O", "free_energy_at_25_C_kJ_per_mol": {"ωB97M-V": 58.0, "PBE0-D3(BJ)": 56.9, "r²SCAN-D4": 51.3, "LC-ωPBE-D3(BJ)": 56.7, "CCSD(T)": 68.2, "ωB97M-V in C-PCM": 70.3}, "energy_without_thermal_terms_by_ωB97M-V_kJ_per_mol": -10.4, "centre": "Si2", "centre's_charge": 2.04, "centre's_neighbours": [{"atoms": "Si2–O5", "group": "OH(Si), which leaves", "length_ang": 1.838, "bond_order": 0.44, "charge": -0.87, "hydrogen_bonds_accepted": 0}, {"atoms": "Si2–F1", "group": "F", "length_ang": 1.663, "bond_order": 0.56, "charge": -0.62, "hydrogen_bonds_accepted": 0, "angle_from_the_leaving_atom": 178}, {"atoms": "Si2–F3", "group": "F", "length_ang": 1.627, "bond_order": 0.6, "charge": -0.58, "hydrogen_bonds_accepted": 0, "angle_from_the_leaving_atom": 87}, {"atoms": "Si2–F4", "group": "F", "length_ang": 1.619, "bond_order": 0.61, "charge": -0.59, "hydrogen_bonds_accepted": 0, "angle_from_the_leaving_atom": 88}, {"atoms": "Si2–O10", "group": "OH", "length_ang": 1.665, "bond_order": 0.68, "charge": -0.84, "hydrogen_bonds_accepted": 1, "angle_from_the_leaving_atom": 87}], "imaginary_modes_counted_as_real_per_cm": ["5i"]}, {"point": "saddle 4", "what": "Between the two ends of its descents, Si2–O5 breaks.", "unstable_mode_per_cm": "58i", "that_mode_mostly_changes": ["Si2–O5"], "free_energy_at_25_C_kJ_per_mol": {"ωB97M-V": 64.8, "PBE0-D3(BJ)": 65.9, "r²SCAN-D4": 60.6, "LC-ωPBE-D3(BJ)": 69.6, "CCSD(T)": 72.5, "ωB97M-V in C-PCM": 75.4}, "energy_without_thermal_terms_by_ωB97M-V_kJ_per_mol": -2.1, "centre": "Si2", "centre's_charge": 2.1, "centre's_neighbours": [{"atoms": "Si2–O5", "group": "OH(Si), which leaves", "length_ang": 2.481, "bond_order": 0.14, "charge": -0.88, "hydrogen_bonds_accepted": 0}, {"atoms": "Si2–F1", "group": "F", "length_ang": 1.59, "bond_order": 0.65, "charge": -0.56, "hydrogen_bonds_accepted": 0, "angle_from_the_leaving_atom": 78}, {"atoms": "Si2–F3", "group": "F", "length_ang": 1.589, "bond_order": 0.65, "charge": -0.57, "hydrogen_bonds_accepted": 0, "angle_from_the_leaving_atom": 78}, {"atoms": "Si2–F4", "group": "F", "length_ang": 1.601, "bond_order": 0.63, "charge": -0.58, "hydrogen_bonds_accepted": 0, "angle_from_the_leaving_atom": 179}, {"atoms": "Si2–O7", "group": "OH", "length_ang": 1.615, "bond_order": 0.78, "charge": -0.88, "hydrogen_bonds_accepted": 1, "angle_from_the_leaving_atom": 77}]}, {"point": "the products' complex", "molecules": "SiHOF₃ + SiH₄O + H₃O⁺ + 2 H₂O", "energy_without_thermal_terms_by_ωB97M-V_kJ_per_mol": -8.5, "centre": "Si2", "centre's_charge": 2.13, "centre's_neighbours": [{"atoms": "Si2–O5", "group": "OH(Si), which leaves", "length_ang": 3.446, "bond_order": 0, "charge": -0.86, "hydrogen_bonds_accepted": 1}, {"atoms": "Si2–F1", "group": "F", "length_ang": 1.586, "bond_order": 0.66, "charge": -0.57, "hydrogen_bonds_accepted": 0}, {"atoms": "Si2–F3", "group": "F", "length_ang": 1.586, "bond_order": 0.66, "charge": -0.57, "hydrogen_bonds_accepted": 0}, {"atoms": "Si2–F4", "group": "F", "length_ang": 1.586, "bond_order": 0.66, "charge": -0.56, "hydrogen_bonds_accepted": 0}, {"atoms": "Si2–O10", "group": "OH", "length_ang": 1.591, "bond_order": 0.83, "charge": -0.91, "hydrogen_bonds_accepted": 1}]}], "barrier": {"that_range_as_percent_of_ωB97M-V's_barrier": 49, "by_ωB97M-V_it_runs": "from the separate reactants to saddle 2", "its_parts_by_ωB97M-V_kJ_per_mol": {"energy_in_a_vacuum": 128.4, "the_continuum": -133.1, "zero_point_energy": 9.7, "thermal_enthalpy": -7.7, "minus_T_times_entropy": 69.7}, "the_same_rise_by_the_structures'_B3LYP-D4_kJ_per_mol": 63.2}, "rates": [{"celsius": 25, "barrier_by_ωB97M-V_kJ_per_mol": 67.0, "log10_of_the_rate_per_second_with_1_mol_per_L_of_etchant": {"ωB97M-V": 1.1, "PBE0-D3(BJ)": 1.2, "r²SCAN-D4": 2.2, "LC-ωPBE-D3(BJ)": 0.6, "CCSD(T)": -1.3, "ωB97M-V in C-PCM": -3.6}, "log10_of_the_dilute_rate_constant_from_the_separate_reactants_by_ωB97M-V_L_per_mol_s": 1.1}, {"celsius": 80, "barrier_by_ωB97M-V_kJ_per_mol": 79.3, "log10_of_the_rate_per_second_with_1_mol_per_L_of_etchant": {"ωB97M-V": 1.1, "PBE0-D3(BJ)": 1.5, "r²SCAN-D4": 2.3, "LC-ωPBE-D3(BJ)": 0.9, "CCSD(T)": -0.9, "ωB97M-V in C-PCM": -2.8}}, {"celsius": 160, "barrier_by_ωB97M-V_kJ_per_mol": 97.1, "log10_of_the_rate_per_second_with_1_mol_per_L_of_etchant": {"ωB97M-V": 1.2, "PBE0-D3(BJ)": 1.6, "r²SCAN-D4": 2.4, "LC-ωPBE-D3(BJ)": 1.3, "CCSD(T)": -0.4, "ωB97M-V in C-PCM": -2.0}}], "net_reaction": {"about": "That bond's reaction with the neutral reagent, between separate molecules in the continuum with no explicit water, each at 1 mol/L but for water, which is pure. Against eight measured equilibria, ωB97M-V's net reactions are 28 kJ/mol (109%) too favourable for the four in which HF replaces a borate's OH, and 6 (47%) off on average for the rest.", "smiles": "F[Si](F)(F)O[SiH3] + O >> O[SiH3] + O[Si](F)(F)F", "free_energy_at_25_C_kJ_per_mol": {"ωB97M-V": 1.5, "PBE0-D3(BJ)": 1.7, "r²SCAN-D4": 0.1, "LC-ωPBE-D3(BJ)": 3.7, "CCSD(T)": 4.0, "ωB97M-V in C-PCM": 2.2}, "energy_without_thermal_terms_by_ωB97M-V_kJ_per_mol": 16.2}, "other_saddles_or_held_points": {"about": "These are the structures' own B3LYP-D4 energies, with no thermal terms, above the reactants' complex. None is on the paths above.", "list": [{"between": ["an adduct", "an adduct"], "is_a_saddle": true, "energy_kJ_per_mol": 27.5, "changing_bonds_ang": ["O–H 1.21", "O–H 1.20"]}, {"between": ["intermediate 1", "an adduct"], "is_a_saddle": true, "energy_kJ_per_mol": 42.5, "changing_bonds_ang": ["Si–O 2.63"]}, {"between": ["the products' complex", "an adduct"], "is_a_saddle": true, "energy_kJ_per_mol": 45.6, "changing_bonds_ang": ["Si–O 2.85"]}]}, "starts_in_the_search": 9734, "series": ["Si–OSiH₃, with OH or F on the centre, in which what changes is the number of F groups on the centre", "Si–OSiH₃, with F or OSiH₃ on the centre, in which what changes is the number of OSiH₃ groups on the centre", "SiF₃ bound to another Si through O, in which what changes is the group that leaves", "Si–OSiH₃, with F or CH₃ on the centre, in which what changes is the number of CH₃ groups on the centre", "SiF₃ bound to SiH₃ through a bridge, in which what changes is the bridge", "SiF₃–OSiH₃ with each etchant"], "structures_ang": {"the separate cluster": ["F -0.840 -1.371 2.127", "Si -1.008 -0.107 1.184", "F -0.867 1.173 2.108", "F -2.503 -0.129 0.655", "O 0.038 -0.112 0.014", "Si 1.081 0.096 -1.262", "H 1.416 1.532 -1.351", "H 0.395 -0.367 -2.486", "H 2.287 -0.714 -0.989"], "the reactants' complex": ["F -0.651 1.992 -2.875", "Si -1.482 1.161 -1.810", "F -1.681 2.056 -0.518", "F -2.941 1.035 -2.435", "O -0.910 -0.276 -1.527", "Si 0.012 -1.652 -1.433", "O 1.131 1.695 -0.506", "O 1.982 -1.565 1.962", "O -1.923 -0.200 1.840", "O 0.537 0.554 1.736", "H -0.486 -2.438 -0.285", "H 1.425 -1.265 -1.234", "H -0.153 -2.401 -2.697", "H 2.503 -1.733 1.159", "H 1.940 1.331 -0.901", "H 1.299 2.646 -0.413", "H 2.635 -1.508 2.679", "H 1.123 -0.280 1.827", "H -2.550 0.505 1.609", "H -2.139 -0.933 1.242", "H 0.772 1.013 0.856", "H -0.444 0.264 1.726"], "saddle 1": ["F -0.707 2.945 0.845", "Si -1.428 1.822 -0.040", "F -2.084 2.836 -1.136", "F -2.808 1.275 0.565", "O -0.561 0.861 -0.979", "Si 0.027 0.339 -2.432", "O -0.576 0.564 1.513", "O 1.788 -1.765 0.029", "O 2.054 0.390 1.127", "O -0.815 -1.988 0.750", "H 1.492 0.547 -2.439", "H -0.292 -1.099 -2.563", "H -0.604 1.106 -3.531", "H 0.849 -1.993 0.261", "H 2.002 -0.608 0.606", "H -0.887 0.734 2.419", "H -1.439 -2.099 0.013", "H 2.347 -2.458 0.417", "H 1.101 0.594 1.362", "H 2.345 1.067 0.490", "H -0.747 -0.403 1.323", "H -1.058 -2.668 1.400"], "intermediate 1": ["F -2.450 -0.957 1.533", "Si -1.780 -1.174 0.073", "F -2.638 -0.893 -1.273", "F -2.170 -2.793 0.063", "O -0.167 -1.371 -0.042", "Si 0.944 -2.596 -0.122", "O 0.294 1.415 1.966", "O -1.530 0.707 0.102", "O 1.853 1.448 -0.070", "O 0.074 1.526 -1.914", "H 0.859 -3.444 1.091", "H 0.709 -3.422 -1.329", "H 2.278 -1.960 -0.198", "H 1.296 1.470 0.795", "H 0.496 0.728 2.625", "H 0.201 2.245 2.463", "H -0.971 1.014 0.865", "H -1.067 1.055 -0.707", "H 1.201 1.516 -0.862", "H 2.444 2.223 -0.082", "H 0.198 0.880 -2.630", "H -0.074 2.383 -2.347"], "saddle 2": ["F -1.398 2.657 0.969", "Si -1.368 1.059 1.264", "F -1.354 1.310 2.917", "F -2.814 0.321 1.341", "O 0.036 0.225 1.235", "Si 1.232 -0.324 2.231", "O -0.964 -1.680 -1.252", "O 1.493 -1.210 -1.775", "O -1.427 0.778 -0.575", "O 0.558 1.326 -1.844", "H 2.201 -1.045 1.373", "H 1.906 0.812 2.903", "H 0.675 -1.249 3.246", "H 0.043 -1.601 -1.455", "H -1.259 -0.747 -0.951", "H -1.082 -2.296 -0.504", "H 2.116 -1.419 -1.057", "H 1.863 -1.614 -2.578", "H -2.213 1.136 -1.024", "H -0.418 1.126 -1.214", "H 1.126 1.972 -1.389", "H 1.052 0.462 -1.861"], "intermediate 2": ["F 1.454 1.130 -2.398", "Si 1.547 0.430 -0.852", "F 1.650 -0.225 0.690", "F 3.130 0.118 -1.102", "O 0.416 -0.741 -1.286", "Si -0.285 -1.042 -2.784", "O -0.589 -1.988 0.729", "O -0.107 2.035 2.049", "O -1.509 -0.167 2.310", "O 1.047 1.881 -0.153", "H 0.757 -1.345 -3.788", "H -1.119 0.101 -3.212", "H -1.139 -2.231 -2.563", "H -1.316 -2.556 0.413", "H -0.170 -1.511 -0.080", "H -0.984 -1.280 1.357", "H -0.646 1.185 2.176", "H 0.550 2.081 2.769", "H -1.486 -0.483 3.232", "H -2.447 0.021 2.127", "H 0.407 1.979 1.126", "H 0.840 2.607 -0.762"], "saddle 3": ["F -1.923 -2.651 -1.810", "Si -1.127 -1.840 -0.591", "F -0.354 -3.201 -0.137", "F -2.526 -1.451 0.134", "O -0.253 -0.992 0.759", "Si 1.076 -1.527 1.664", "O 1.457 0.884 -1.234", "O -1.100 1.190 1.389", "O 0.369 2.911 -0.114", "O -0.418 -0.764 -1.650", "H 2.144 -1.956 0.740", "H 0.663 -2.630 2.555", "H 1.492 -0.346 2.449", "H 1.053 1.737 -0.823", "H 1.882 1.119 -2.079", "H -0.103 3.505 -0.723", "H 0.981 3.477 0.386", "H -2.049 1.272 1.200", "H 0.692 0.210 -1.422", "H -0.640 1.888 0.854", "H -0.647 -0.870 -2.588", "H -0.670 0.035 1.040"], "intermediate 3": ["F -1.579 -2.948 -1.873", "Si -0.964 -2.005 -0.650", "F -0.034 -3.224 -0.107", "F -2.425 -1.792 0.014", "O -0.263 -1.003 0.723", "Si 1.078 -1.330 1.717", "O 1.370 0.948 -1.260", "O -1.453 1.120 1.067", "O 0.214 2.929 -0.143", "O -0.362 -0.858 -1.696", "H 2.235 -1.643 0.857", "H 0.755 -2.450 2.622", "H 1.288 -0.077 2.471", "H 0.920 1.780 -0.848", "H 1.786 1.204 -2.103", "H 0.804 3.456 0.422", "H -0.207 3.562 -0.750", "H -1.610 1.312 2.006", "H 0.657 0.226 -1.450", "H -0.898 1.860 0.719", "H -0.532 -1.008 -2.640", "H -0.780 -0.061 0.899"], "saddle 4": ["F 2.595 -0.936 1.332", "Si 1.227 -1.424 0.685", "F -0.012 -1.014 1.591", "F 1.283 -3.008 0.910", "O 1.115 1.026 0.305", "Si 2.249 2.157 0.767", "O 1.076 -1.325 -0.920", "O -1.449 -1.951 -2.010", "O -1.526 1.593 0.095", "O -2.718 -0.680 -0.292", "H 2.383 2.190 2.243", "H 3.533 1.758 0.154", "H 1.829 3.492 0.279", "H -1.673 -2.896 -2.018", "H -0.503 -1.900 -1.751", "H 1.136 -0.423 -1.284", "H 0.163 1.299 0.244", "H -2.175 -1.248 -1.018", "H -1.864 2.022 0.900", "H -1.713 2.219 -0.625", "H -2.703 -1.167 0.552", "H -2.251 0.216 -0.137"], "the products' complex": ["F -1.131 -1.976 -3.073", "Si -0.482 -1.111 -1.913", "F 0.365 -2.133 -1.045", "F 0.550 -0.112 -2.588", "O 1.124 0.786 0.474", "Si 2.597 1.207 -0.193", "O -2.024 -1.340 1.562", "O 0.406 -1.055 2.082", "O -1.214 2.005 -0.083", "O -1.620 -0.376 -1.080", "H 3.253 -0.052 -0.610", "H 3.432 1.895 0.820", "H 2.368 2.102 -1.349", "H -2.339 -2.256 1.633", "H -0.619 -1.222 1.877", "H -2.096 -1.106 0.613", "H 0.743 -0.329 1.433", "H 0.892 -1.877 1.886", "H 0.332 1.367 0.343", "H -1.217 2.754 -0.703", "H -1.523 0.567 -0.735", "H -1.797 2.264 0.650"]}, "run_times": ["search by a learned potential (OrbMol-v2) plus a model of solvation, 2 runs (13 to 22 atoms): 310 to 1,274 s each on 16 vCPUs (AMD EPYC).", "convergence of saddles, with the descents to their ends, by B3LYP-D4 in C-PCM water, in PySCF, 7 runs (22 atoms): 254 to 1,388 s each on 8 vCPUs (AMD EPYC, Intel Xeon).", "relaxation of the lowest candidates by B3LYP-D4 in C-PCM water, in PySCF, 5 runs (22 atoms): 304 to 1,006 s each on 8 vCPUs (AMD EPYC).", "vibrations by B3LYP-D4 in C-PCM water, in PySCF, 9 runs (22 atoms): 448 to 1,004 s each on 16 vCPUs (AMD EPYC, Intel Xeon).", "search by a learned potential (OrbMol-v2) plus a model of solvation, 4 runs (3 to 9 atoms): 10 to 175 s each on 4 vCPUs (AMD EPYC).", "relaxation of the lowest candidates by B3LYP-D4 in C-PCM water, in PySCF, 5 runs (3 to 13 atoms): 16 to 142 s each on 4 vCPUs (AMD EPYC).", "vibrations by B3LYP-D4 in C-PCM water, in PySCF, 5 runs (3 to 13 atoms): 7 to 149 s each on 4 vCPUs (AMD EPYC, Intel Xeon).", "def2-TZVPD single points in PySCF, in four functionals in SMD water, and in ωB97M-V also in C-PCM and a vacuum, 14 runs (3 to 22 atoms): 18 to 598 s each on 4 vCPUs (AMD EPYC, Intel Xeon)."]}